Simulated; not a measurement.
{"formula": "Na2Zn3(SeO3)4", "space_group": "C2/c", "property": "relaxed structure and ground state", "method": {"name": "r²SCAN+rVV10", "program": "dft", "in_general": "The crystal is relaxed with density functional theory in a plane-wave PAW code, using r²SCAN+rVV10, with spin. That is r²SCAN, a meta-GGA functional, with the nonlocal rVV10 term for dispersion forces. DFT starts from a learned potential's guess (PET-MAD or PET-OMat) where that lies near the starting structure, and from the starting structure too where the guess goes far. A few collinear magnetic orders are tried wherever a moment survives, and the relaxation keeps the starting symmetry unless such an order lowers it. All this is at 0 K, for perfectly ordered crystals, without zero-point energy, spin–orbit coupling or a Hubbard U."}, "structure": {"cell": {"a": 11.915, "b": 6.69, "c": 14.428, "beta": 90.45}, "sites": [["Na", "8f", 0.1256, 0.1357, 0.464], ["Zn", "4e", 0, 0.2238, 0.25], ["Zn", "8f", 0.0049, 0.3154, 0.8667], ["Se", "8f", 0.1425, 0.3291, 0.0681], ["Se", "8f", 0.1858, 0.1052, 0.7308], ["O", "8f", 0.0275, 0.3936, 0.1391], ["O", "8f", 0.0713, 0.2086, 0.982], ["O", "8f", 0.1012, 0.084, 0.6351], ["O", "8f", 0.1259, 0.3145, 0.7764], ["O", "8f", 0.1316, 0.083, 0.298], ["O", "8f", 0.1738, 0.448, 0.5254]], "relaxed_in": "r²SCAN+rVV10", "starting_structure": "a measured one from the Crystallography Open Database", "before_relaxation": {"space_group": "C2/c", "cell": {"a": 12.141, "b": 6.731, "c": 14.552, "beta": 90.17}, "sites": [["Na", "8f", 0.1274, 0.1345, 0.463], ["Zn", "4e", 0, 0.2201, 0.25], ["Zn", "8f", 0.005, 0.3173, 0.8678], ["Se", "8f", 0.1392, 0.3296, 0.0681], ["Se", "8f", 0.1821, 0.1061, 0.7315], ["O", "8f", 0.0286, 0.393, 0.1397], ["O", "8f", 0.0703, 0.2133, 0.9828], ["O", "8f", 0.1, 0.0855, 0.6373], ["O", "8f", 0.1248, 0.3113, 0.7776], ["O", "8f", 0.1312, 0.0825, 0.2971], ["O", "8f", 0.1694, 0.4487, 0.5275]]}}, "values": {"volume_Å3_per_atom": 13.69, "density_g_per_cm3": 4.33, "formation_energy_eV_per_atom": -1.345, "cohesive_energy_eV_per_atom": 3.84, "band_gap_eV": 4.0, "least_direct_gap_eV": 4.13, "magnetic_order": "none"}, "measured": ["Measured at 293 K: a = 12.141 Å, b = 6.731 Å, c = 14.552 Å and β = 90.17° (Lü et al., Journal of Solid State Chemistry, 2016; COD 1560651). The relaxed volume is 3.3% smaller. In the measured cell, the relaxed fractional coordinates put every atom within 0.07 Å of its measured place."], "notes_on_the_results": {"notes": ["Relaxed Na₂Zn₃(SeO₃)₄: space group C2/c, 42 atoms in the primitive cell, 13.69 Å³ per atom, 4.33 g/cm³", "Neighbours: Na has 7 O (6 at 2.34 to 2.53 and 1 at 2.91 Å) [1 more O at 3.38 Å]. Zn1 has 4 O (2 at 1.95 and 2 at 1.99 Å) [ZnO₄ tetrahedron, angles 97 to 122°]. Zn2 has 5 O (4 at 1.95 to 2.00 and 1 at 2.58 Å) [1 more O at 2.79 Å]. Se1 and Se2 have 3 O at 1.66 to 1.77 Å [SeO₃ trigonal pyramid]. O1 has 1 Se at 1.77 Å, 2 Zn at 1.99 Å and 1 Na at 2.91 Å. O2 has 1 Se at 1.70 Å, 1 Zn at 1.97 Å (Se–O–Zn 130°) and 2 Na at 2.41 and 2.53 Å. O3 and O5 have 1 Se at 1.71 to 1.72 Å, 1 Zn at 1.95 to 2.00 Å (Se–O–Zn 108 to 117°) and 1 Na at 2.42 to 2.51 Å. O4 has 1 Se at 1.71 Å and 2 Zn at 1.95 and 2.58 Å. O6 has 1 Se at 1.66 Å and 2 Na at 2.34 and 2.46 Å. The shortest Na–Zn distance is 3.14 Å, Zn–Zn 3.37 Å and Na–Na 3.49 Å.", "Formation energy: −1.345 eV per atom, from bcc Na (space group Im-3m), hcp Zn (space group P6_3/mmc), trigonal Se (space group P3_121) and O₂ molecules.", "Magnetism: no moments survive from a start with parallel spins.", "Band gap (r²SCAN+rVV10): 4.00 eV, indirect, from the zone-boundary point k = (1, 0, 0) to a point near k = (0, 0.24, 0). The least direct gap is 4.13 eV, at a point near k = (0.38, 0, −0.3). Here k is in the reciprocal axes of the conventional cell."]}, "run_times": {"this_calculation": ["The learned potential PET-MAD, first guess at the structure, which DFT may not use (42 atoms): 13 s on 4 vCPUs (Intel Xeon).", "r²SCAN+rVV10 single point, 2 runs (42 atoms): 24 s (16 k-points, spin-polarised) and 28 s (72 k-points) on 16 vCPUs.", "r²SCAN+rVV10 relaxation (42 atoms, 16 k-points, 8 steps): 34 s on 16 vCPUs (Intel Xeon).", "r²SCAN+rVV10 single point with band energies, 3 runs (42 atoms, 16 k-points): from 18 s to 36 s (both of those: bands at 26 k-points) on 16 vCPUs, summing to 89 s.", "Together these used 48 vCPU-minutes."]}}